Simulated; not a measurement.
{"formula": "ZrZn2Al5", "space_group": "I4/mmm", "property": "optical response and colour of a metal", "method": {"name": "r²SCAN", "program": "dft", "known_error": "In our tests on 21 metals, its reflectance near 633 nm missed the measured one by 4 percentage points in the median, but by 19 to 28 in copper, TiN and AuAl₂, and in an earlier test by 38 in VN."}, "notes": ["The spectrum is that of independent particles, without local fields or spin–orbit coupling. The free electrons' damping isn't calculated, but taken as 0.1 eV. The transitions between bands are smeared by 0.1 eV, and their lifetimes, which would smooth peaks and dips, are left out.", "A reflectance is a flat surface's at normal incidence, and the colour is that of its mirror reflection in daylight. They and ε are means over polarisations. The film is free-standing and has that mean ε, and the sunlight is AM1.5G. The sphere is far smaller than the wavelength, and a value for a range is a mean over photon energy. The dip is the lowest clear local minimum from 390 to 750 nm, and its place is only rough.", "The lowest plasmon is taken as the first energy at which ε₁ rises through zero with an ε₂ under 2, or under 5 if that zero is sharp. The strongest peak of energy loss can lie far higher. Over 8 eV ε₁ often grazes zero, so the plasmon can be many eV wide, and another zero could have counted. Its energy hasn't been tested against measurement."], "values": {"unscreened_plasma_energy_of_free_electrons_eV": 4.94, "least_unscreened_plasma_energy_over_polarisations_eV": 4.6, "polarisation_of_plasmon_and_onset": "along c", "lowest_plasmon_eV": 15.98, "interband_onset_eV": null, "reflectance_percent": {"450 nm": 65, "550 nm": 61, "633 nm": 67, "650 nm": 69}, "permittivity_at_633_nm": {"ε1": -11, "ε2": 28}, "dip_in_reflectance": {"wavelength_nm": 520, "reflectance_percent": 58}, "interband_ε2": {"0.5 eV": 76, "0.75 eV": 70, "1 eV": 63, "1.25 eV": 57, "1.5 eV": 42, "2 eV": 27, "3 eV": 24, "5 eV": 5.9}, "plasmonic_quality_−ε1/ε2_at_633_nm": 0.4, "colour_CIELAB": {"L*": 83, "a*": 6, "b*": -2, "C*": 6}, "sunlight_absorbed_by_an_opaque_piece_percent": 31, "daylight_through_a_10_nm_film_percent": 16, "width_of_hyperbolic_range_eV": 0.0, "absorption_of_a_small_sphere_in_water_um2_per_um3": {"400 to 700 nm": 9.1, "700 to 1350 nm": 2.8}, "mean_interband_ε2_from_800_to_2500_nm": 60}, "structure": {"cell": {"a": 3.939, "c": 16.879}, "sites": [["Zr", "2a", 0, 0, 0], ["Zn", "4e", 0, 0, 0.2567], ["Al", "2b", 0, 0, 0.5], ["Al", "8g", 0, 0.5, 0.1298]], "relaxed_in": "r²SCAN", "starting_structure": "a calculated one from the Alexandria database"}, "ground_state": {"method": "r²SCAN", "program": "dft", "energy_above_hull_meV_per_atom": 95, "magnetic_order": "none"}, "notes_on_the_results": {"notes": ["The free electrons' plasma energy is 4.94 eV (4.6 across c and 5.5 along c). The plasmon is given for light polarised along c, where the crystal conducts best. With the transitions between bands, the lowest plasmon lies at 15.98 eV, where that polarisation's ε₁ rises through zero and ε₂, with the free electrons' part, is 0.24.", "Up to 8 eV, the mean ε₂ of the transitions between bands has a local peak of 33 at 2.7 eV. For light polarised along c, the ε₂ of the transitions between bands is already over 1 at 0.3 eV, the lowest energy that is looked at, so no onset is given. A clear window, in which it stays under 1 just above the plasmon, is looked for only where the plasmon lies under 5 eV.", "At 633 nm, depending on the polarisation, it reflects 64% across c and 73% along c, a contrast of 9 points.", "The absorption of a small sphere of it in water has no strong, clear peak between 0.5 and 5 eV, but rises to 38 μm² per μm³ by 5 eV. The sphere's plasmon needs ε₁ near −3.5 and a small ε₂.", "From 0.64 eV to 1.16 eV, ε₁ is negative for one polarisation and positive for another, and that is the widest of several such stretches. But to count as hyperbolic it has to be larger in size than ε₂ in both, and no such range is 0.05 eV wide. Within that stretch it comes nearest at 0.72 eV, where ε is 11 + 71i across c and −55 + 80i along c."]}, "run_times": {"this_property": ["r²SCAN single point with independent-particle optics (8 atoms, 512 k-points, 73 bands, k·p interpolation between the k-points): 61 s on 4 vCPUs (Intel Xeon)."]}}